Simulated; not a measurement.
{"material": "A free film of cubic P-43m (the rhombohedral R3m phase before any strain) ZrO2 with (111) faces, 5 layers of cations thick, at -3% biaxial strain, bare", "series": ["A free film of cubic P-43m (the rhombohedral R3m phase before any strain) ZrO2 with (111) faces, 5 layers of cations thick, bare. What changes is the strain.", "A free film of ZrO2 with faces that come from the fluorite cube's {111}, 5 layers of cations thick, at -3% biaxial strain, bare. What changes is the phase and its face.", "A free film of a compound in the phase cubic P-43m (the rhombohedral R3m phase before any strain) with (111) faces, 5 layers of cations thick, at -3% biaxial strain, bare. What changes is the compound."], "method": "Plane-wave PAW DFT in VASP 6.6.1, with static nuclei and a 600 eV cutoff, on a neutral periodic film of Zr20O40 with 14 Å of vacuum and a dipole correction. It was cut from the crystal's r²SCAN+rVV10 structure (indexed on a cell of 5.104, 5.104 and 5.104 Å at 90.0°, 90.0° and 90.0°), with a face of 7.001 × 7.001 Å at 60.0°. Energies are on a 1×2 k-mesh that is shifted off Γ. Levels are on a 2×2 one with Γ, which can miss a band's edge, and so are HSE06's energies, as differences from r²SCAN+rVV10's. One-shot HSE06 is HSE06's energy and levels on r²SCAN+rVV10's orbitals, without self-consistency. There is no vibrational energy, substrate or electrode. The learned potential PET-MAD, with an electrostatic term of ours, relaxed 468 arrangements of a face on 1 cut between the layers of cations, with the inside held, and then 13 whole films. It also relaxed 1 start made from the forms that like films take at another thickness or strain, in a smaller cell or in a like compound. With steps from PET-MAD, r²SCAN+rVV10 relaxed 5 structures, and this is the lowest that keeps the phase. The others ended -0.10, -0.10, -0.10 and -0.10 eV from it. No larger cell was searched, and no other phase unless this film or a like one fell into it. It was held to the symmetry that it was cut with. The other functionals' values are single points on that structure and on its crystal's. By our own marks, a film keeps its phase if at most a twentieth of its middle layers' bonds break, as few are new, and as vectors they lie within 0.11 Å of the crystal's on average. A bond that moves by over 1.2 Å counts as broken.", "known_errors": ["r²SCAN+rVV10's bare surface energies, as means over Wulff shapes, against 17 measured on oxides, nearly all by calorimetry on powders: 28% off on average (our mark is 25%), and 7 are too large in size; the changes between them are 79% off (mark 50%), and 37 of 49 go the right way. This missed our marks. The measurements disagree too: monoclinic ZrO2 has 3.45 J/m² by its heat of solution (Radha et al., 2009), and 1.93 by that of adsorbing water (Drazin and Castro, 2015).", "r²SCAN+rVV10's shifts of the outer atoms, against 18 from diffraction on TiO2, Al2O3, MgO and ZnO: 64% off on average (our mark is 40%), and 12 are too large in size; 16 of 18 have the right sign. This missed our marks.", "The crystals' ionisation energies in HSE06, one-shot or self-consistent, against 9 from photoemission on oxides and GaN: 7% off on average (our mark is 10%), and 3 are too large in size; the changes between them are 71% off (mark 50%), and 24 of 27 go the right way. This missed our marks.", "A search with twice the effort, from another seed, found a lower form, by over 0.02 J/m², in 0 of 40 bare films that keep their phase. The largest gain was 0.00 J/m², or 0% of their mean surface energy.", "The records give the forms so found, but a film with no such start may have missed as much.", "In PBEsol, Quantum ESPRESSO's energies for each area differ from VASP's by 1.1% on average, in 82 of our bare films.", "On average over the 319 of our bare ZrO2 films that had both, one-shot HSE06 differs from self-consistent HSE06 by 0.2% in the energy for each area, +0.05 eV (+0.6%) in the ionisation energy and +0.12 eV (+2.4%) in the gap."], "thickness_at_the_crystal's_density_nm": 1.54, "r²SCAN+rVV10_phase": "Of the 59 bonds that its middle has as cut, it has broken 0, and it has made 0 new. As vectors they lie 0.02 Å from the crystal's. The coordination there is 7.3. So it keeps its phase, but only while its symmetry is held. Without its symmetry, the lowest film that was found lies 0.10 eV a cell (5 meV per cation) lower in r²SCAN+rVV10, at the same lattice. Of the 59 bonds that that one's middle has as cut, it has broken 2, and it has made 0 new. As vectors they lie 0.22 Å from the crystal's. The coordination there is 6.6. So it has left its phase, as it was cut. Of the compound's crystals that we calculated, each turned and strained to fit, the nearest to its middle is tetragonal (P4₂/nmc), with the atoms a root-mean-square 0.07 Å off, and the next is cubic P-43m (the rhombohedral R3m phase before any strain), at 0.17 Å.", "energies": {"about": "The film's energy over that of its crystal under the same strain, for the area of its two faces, so it's their mean.", "surface_energy_J_per_m2": {"r²SCAN+rVV10": 1.143, "r²SCAN": 0.908, "PBEsol": 0.892, "LDA": 1.131, "one-shot HSE06": 0.826, "spread_as_percent_of_the_main_value": 28}, "the_compound's_usual_phase": "monoclinic (P2₁/c)", "the_film's_energy_over_that_phase's_crystal_meV_per_cation": {"r²SCAN+rVV10": 441.8, "r²SCAN": 408.4, "PBEsol": 374.3, "LDA": 383.7, "one-shot HSE06": 388.3}, "its_own_crystal's_part_of_that_meV_per_cation": {"r²SCAN+rVV10": 138.9, "r²SCAN": 167.7, "PBEsol": 137.9, "LDA": 84.0, "one-shot HSE06": 169.4}}, "r²SCAN+rVV10_stress": {"about": "The film's stress beyond its crystal's, as the mean of its two faces. It's positive where a face would shrink, and x is along the cell's first axis.", "surface_stress_N_per_m": {"xx": 5.73, "yy": 5.72, "xy": -0.01}, "the_crystal's_own_GPa": {"xx": -7.87, "yy": -7.88, "xy": -0.02}}, "r²SCAN+rVV10_polarisation": {"the_crystal's_bound_charge_by_formal_charges": "0.06 e on each face of the cell (2 μC/cm²), positive on the bottom"}, "levels_eV": {"the_top's_vacuum_over_the_bottom's": {"r²SCAN+rVV10": 0.49, "r²SCAN": 0.5, "PBEsol": 0.46, "LDA": 0.47}, "about_the_edges": "Against the vacuum beside each face. The film's own edges are its last filled and first empty levels, wherever in the film they lie. The crystal's edges are those of the bulk, placed by the mean potential at the middle layers' cations, so they leave out surface states and confinement.", "the_film's_own_edges": {"r²SCAN+rVV10": {"top": {"ionisation_energy": 7.45, "electron_affinity": 3.24}, "bottom": {"ionisation_energy": 6.96, "electron_affinity": 2.74}, "gap": 4.22}, "one-shot HSE06": {"top": {"ionisation_energy": 8.21, "electron_affinity": 2.74}, "bottom": {"ionisation_energy": 7.71, "electron_affinity": 2.24}, "gap": 5.47}}, "the_crystal's_edges": {"r²SCAN+rVV10": {"top": {"ionisation_energy": 7.82, "electron_affinity": 3.22}, "bottom": {"ionisation_energy": 7.32, "electron_affinity": 2.72}, "gap": 4.6}, "one-shot HSE06": {"top": {"ionisation_energy": 8.56, "electron_affinity": 2.71}, "bottom": {"ionisation_energy": 8.06, "electron_affinity": 2.21}, "gap": 5.84}}}, "r²SCAN+rVV10_structure": {"about": "Coordinations are Hoppe's effective ones, with their weighted bond lengths. An anion's charge is Bader's, with its hydrogens'. A face's anions are those down to 1.2 Å under its outer layer of cations.", "space_group_within_0.05_A": "P3m1", "its_cut_leaves_two_like_faces": false, "the_crystal": {"coordination": 7.2, "bond_A": 2.163, "bader_charge_e": 2.7, "anions": ["1 O on 3 cations at 2.07 Å, -1.32 e", "7 O on 4 cations at 2.20 Å, -1.35 e"]}, "layers_of_cations_from_the_top": {"coordination": [6.7, 7.4, 7.3, 7.3, 6.6], "bond_A": [2.169, 2.163, 2.164, 2.16, 2.176], "bader_charge_e": [2.68, 2.7, 2.7, 2.69, 2.68]}, "spacings_between_them_A": [3.01, 3.071, 3.076, 3.075], "their_changes_from_the_crystal's_percent": [-2.2, -0.2, -0.1, -0.1], "each_face's_anions_and_any_foreign_ones_inside": {"top": ["4 O on 3 cations at 2.19 Å, -1.34 e", "4 O on 4 cations at 2.19 Å, -1.35 e"], "bottom": ["4 O on 3 cations at 2.19 Å, -1.35 e", "4 O on 4 cations at 2.21 Å, -1.35 e"]}, "cell_A": [[7.001, 0.0, 0.0], [3.501, 6.063, 0.0], [0.0, 0.0, 28.0]], "fractional_positions": {"O": "0.0000 0.0000 0.7506; 0.4918 0.4918 0.7462; 0.4918 0.0164 0.7462; 0.0164 0.4918 0.7462; 0.6667 0.6667 0.6965; 0.1553 0.1553 0.6873; 0.1553 0.6893 0.6873; 0.6893 0.1553 0.6873; 0.3333 0.3333 0.6428; 0.8210 0.8210 0.6367; 0.8210 0.3580 0.6367; 0.3580 0.8210 0.6367; 0.0000 0.0000 0.5914; 0.4864 0.4864 0.5792; 0.4864 0.0272 0.5792; 0.0272 0.4864 0.5792; 0.6667 0.6667 0.5337; 0.1524 0.1524 0.5266; 0.1524 0.6953 0.5266; 0.6953 0.1524 0.5266; 0.3333 0.3333 0.4824; 0.8181 0.8181 0.4693; 0.8181 0.3637 0.4693; 0.3637 0.8181 0.4693; 0.0000 0.0000 0.4230; 0.4846 0.4846 0.4171; 0.4846 0.0308 0.4171; 0.0308 0.4846 0.4171; 0.6667 0.6667 0.3756; 0.1525 0.1525 0.3592; 0.1525 0.6951 0.3592; 0.6951 0.1525 0.3592; 0.3333 0.3333 0.3133; 0.8163 0.8163 0.3087; 0.8163 0.3673 0.3087; 0.3673 0.8163 0.3087; 0.0000 0.0000 0.2575; 0.4911 0.4911 0.2494; 0.4911 0.0179 0.2494; 0.0179 0.4911 0.2494", "Zr": "0.3333 0.3333 0.7183; 0.3311 0.8344 0.7171; 0.8344 0.3311 0.7171; 0.8344 0.8344 0.7171; 0.6667 0.1667 0.6106; 0.1667 0.6667 0.6106; 0.1667 0.1667 0.6106; 0.6667 0.6667 0.6080; 0.0013 0.4993 0.5015; 0.4993 0.0013 0.5015; 0.4993 0.4993 0.5015; 0.0000 0.0000 0.4965; 0.3370 0.8315 0.3914; 0.8315 0.3370 0.3914; 0.8315 0.8315 0.3914; 0.3333 0.3333 0.3874; 0.6662 0.1669 0.2835; 0.1669 0.6662 0.2835; 0.1669 0.1669 0.2835; 0.6667 0.6667 0.2718"}}, "run_times": ["a crystal's r²SCAN+rVV10 relaxation in VASP, with steps from PET-MAD, 3 runs (12 atoms): 330 to 1,347 s each on 8 vCPUs (AMD EPYC, Intel Xeon).", "a search of the faces with the learned potential PET-MAD, 2 runs (60 atoms): 387 to 537 s each on 16 vCPUs (AMD EPYC, Intel Xeon).", "a film's r²SCAN+rVV10 relaxation in VASP, with steps from PET-MAD, 7 runs (60 atoms): 766 to 2,253 s each on 16 vCPUs (AMD EPYC, Intel Xeon).", "relaxations with the learned potential PET-MAD (60 atoms): 90 s on 8 vCPUs (AMD EPYC).", "a film's single points in VASP, in r²SCAN+rVV10, r²SCAN, PBEsol and the LDA, with Bader's charges by critic2 (60 atoms): 920 s on 16 vCPUs (AMD EPYC).", "a film's one-shot HSE06 single point in VASP, after one in r²SCAN+rVV10 (60 atoms): 1,331 s on 16 vCPUs (AMD EPYC).", "a crystal's single points in VASP, in r²SCAN+rVV10, r²SCAN, PBEsol and the LDA, with Bader's charges by critic2, 2 runs (12 atoms): 207 to 236 s each on 8 vCPUs (AMD EPYC, Intel Xeon).", "a crystal's one-shot HSE06 single point in VASP, after one in r²SCAN+rVV10, 4 runs (12 atoms): 183 to 274 s each on 8 vCPUs (AMD EPYC, Intel Xeon).", "a crystal's single points in VASP, in r²SCAN+rVV10, r²SCAN, PBEsol and the LDA, with Bader's charges by critic2, 2 runs (12 atoms): 179 to 196 s each on 16 vCPUs (AMD EPYC).", "a crystal's r²SCAN+rVV10 relaxation in VASP, with steps from PET-MAD, 10 runs (12 to 24 atoms): 274 to 1,537 s each on 16 vCPUs (AMD EPYC, Intel Xeon)."]}